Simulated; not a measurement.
{"formula": "CaZn2P2", "space_group": "P-3m1", "property": "relaxed structure and ground state", "method": {"name": "PBE", "program": "VASP 6.6.1", "in_general": "The crystal is relaxed with density functional theory in VASP, a plane-wave PAW code, using PBE, a GGA functional, with spin. DFT starts from a learned potential's guess (PET-MAD or PET-OMat) where that lies near the starting structure, and from the starting structure too where the guess goes far. A few collinear magnetic orders are tried wherever a moment survives, and the relaxation keeps the starting symmetry unless such an order lowers it. All this is at 0 K, for perfectly ordered crystals, without zero-point energy, spin–orbit coupling, a Hubbard U or long-range dispersion forces. VASP gives the energies, forces and stresses, and our own optimiser moves the atoms and the cell, with the stress corrected for the finite cutoff."}, "structure": {"cell": {"a": 4.044, "c": 6.836}, "sites": [["Ca", "1a", 0, 0, 0], ["Zn", "2d", "1/3", "2/3", 0.3664], ["P", "2d", "1/3", "2/3", 0.7383]], "relaxed_in": "PBE", "starting_structure": "a measured one from the Crystallography Open Database", "before_relaxation": {"space_group": "P-3m1", "cell": {"a": 4.038, "c": 6.836}, "sites": [["Ca", "1a", 0, 0, 0], ["Zn", "2d", "1/3", "2/3", 0.3682], ["P", "2d", "1/3", "2/3", 0.7394]]}}, "values": {"volume_Å3_per_atom": 19.36, "density_g_per_cm3": 3.99, "formation_energy_eV_per_atom": -0.721, "band_gap_eV": 0.87, "least_direct_gap_eV": 0.99, "magnetic_order": "none"}, "measured": ["Measured at an unlisted temperature: a = 4.038 Å and c = 6.836 Å (Zeitschrift für Naturforschung B 32, 753, 1977; COD 7221217). The relaxed volume is 0.3% larger. In the measured cell, the relaxed fractional coordinates put every atom within 0.02 Å of its measured place."], "notes_on_the_results": {"notes": ["Relaxed CaZn₂P₂: space group P-3m1, 5 atoms in the primitive cell, 19.36 Å³ per atom, 3.99 g/cm³", "Neighbours: Ca has 6 P at 2.94 Å [CaP₆ octahedron, angles 87 to 93°]. Zn has 4 P (3 at 2.44 and 1 at 2.54 Å) and 3 Zn at 2.96 Å [ZnP₄ tetrahedron]. P has 4 Zn (3 at 2.44 and 1 at 2.54 Å) and 3 Ca at 2.94 Å. The shortest Ca–Zn distance is 3.42 Å.", "Formation energy: −0.721 eV per atom, from fcc Ca (space group Fm-3m), hcp Zn (space group P6_3/mmc) and black P (space group Cmce; measured enthalpies usually start from red P or else from white P, which lies higher).", "Magnetism: no moments survive from a start with parallel spins.", "Band gap (PBE): 0.87 eV, indirect, from Γ to M. The least direct gap is 0.99 eV, at Γ."]}, "run_times": {"this_calculation": ["VASP, PBE single point, 3 runs (5 atoms): from 10 s (75 k-points, spin-polarised, light settings) to 18 s (288 k-points) on 16 vCPUs (AMD EPYC), summing to 44 s.", "The learned potential PET-OMat, finite-difference Hessian to precondition DFT's relaxation (5 atoms): 10 s on 4 vCPUs (Intel Xeon).", "VASP, PBE relaxation (5 atoms, 144 k-points, 3 steps): 21 s on 16 vCPUs (AMD EPYC).", "VASP, PBE single point with band energies (5 atoms, 243 k-points, bands at 201 k-points): 37 s on 16 vCPUs (AMD EPYC).", "Together these used 28 vCPU-minutes."]}}